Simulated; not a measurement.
{"formula": "K3Mg2Cl6F", "space_group": "I4/mmm", "property": "relaxed structure and formation energy", "method": {"name": "r²SCAN+rVV10", "program": "dft"}, "notes": ["A learned potential took the relaxation's first steps, and DFT finished it. No distortion of lower symmetry was looked for, except any that an order of spins or orbitals brings, so the crystal may be unstable against one.", "The hull is built from a list of measured and predicted phases of these elements, in the same method. Most of those were relaxed by a learned potential and then loosely by DFT, which in a few left the potential's cell as it was.", "A label such as K1 counts that element's sites, in the structure's order.", "The formation energy is relative to bcc K, hcp Mg, Cl₂ molecules and F₂ molecules.", "Our list of phases has no other structure of this formula, so none was compared.", "The gap of a halide in r²SCAN+rVV10 is typically 25 to 35% too narrow, by our tests."], "values": {"formation_energy_eV_per_atom": -2.463, "energy_above_hull_meV_per_atom": 28, "cohesive_energy_eV_per_atom": 3.73, "band_gap_eV": 5.83, "gap_is_direct": false, "least_direct_gap_eV": 6.01, "density_g_per_cm3": 2.3, "volume_Å3_per_atom": 23.97, "magnetic_order": "none", "dimensions_of_bonding": 3, "is_polar": false, "nearest_neighbours_Å": {"Mg–F": 1.92, "Mg–Cl": 2.49, "K–Cl": 3.04}, "neighbours": {"K1": "8 Cl at 3.17 Å [KCl₈ cube]", "K2": "9 Cl (1 at 3.04, 4 at 3.30 and 4 at 3.53 Å)", "Mg": "1 F at 1.92 Å and 5 Cl at 2.49 Å [MgFCl₅ octahedron]", "Cl1": "1 Mg at 2.49 Å and 5 K (1 at 3.04 and 4 at 3.53 Å)", "Cl2": "2 Mg at 2.49 Å (178° apart) and 4 K (2 at 3.17 and 2 at 3.30 Å)", "F": "2 Mg at 1.92 Å (180° apart)"}, "shortest_distances_of_other_pairs_Å": {"K–F": 3.52, "Mg–Mg": 3.85}, "lowest_mixture_of_other_formulas": [{"formula": "K4MgCl6", "space_group": "R-3c", "share_of_atoms": 0.458, "formation_energy_eV_per_atom": -2.296, "structure_is_from": "Alexandria"}, {"formula": "KMgCl3", "space_group": "Pnma", "share_of_atoms": 0.417, "formation_energy_eV_per_atom": -2.292, "structure_is_from": "Alexandria"}, {"formula": "MgF2", "space_group": "P4_2/mnm", "share_of_atoms": 0.125, "formation_energy_eV_per_atom": -3.872, "structure_is_from": "the Materials Project"}], "energy_above_that_mixture_meV_per_atom": 28}, "structure": {"cell": {"a": 4.981, "c": 23.181}, "sites": [["K", "2a", 0, 0, 0], ["K", "4e", 0, 0, 0.1782], ["Mg", "4e", 0, 0, 0.417], ["Cl", "4e", 0, 0, 0.3095], ["Cl", "8g", 0, 0.5, 0.0845], ["F", "2b", 0, 0, 0.5]], "relaxed_in": "r²SCAN+rVV10", "before_relaxation": {"source": "a calculated one, made by putting other elements into a structure from the Materials Project or the Crystallography Open Database and relaxing it with the learned potential PET-OMat", "space_group": "I4/mmm", "cell": {"a": 5.078, "c": 23.61}, "sites": [["K", "2a", 0, 0, 0], ["K", "4e", 0, 0, 0.1791], ["Mg", "4e", 0, 0, 0.417], ["Cl", "4e", 0, 0, 0.3105], ["Cl", "8g", 0, 0.5, 0.0854], ["F", "2b", 0, 0, 0.5]]}}, "notes_on_the_results": {"notes": ["Through its 5 Cl and 1 F, Mg shares corners with 5 Mg (Mg–F/Cl–Mg 178 to 180°). That count leaves out K.", "No moments survive from a start with parallel spins.", "The band gap is indirect, from a point near k = (0.39, 0.39, 1) to Γ. The least direct gap lies at Γ. Here k is in the reciprocal axes of the conventional cell."], "on_the_method": {"known_error": "On compounds with a large volume per atom in our tests, it missed measured formation enthalpies by 0.06 eV per atom and volumes by 1.7% on average. Its competing phases and elements may have used any of our builds. Put on one zero, their energies agreed within 0.13 meV per atom in nine of ten, but about one magnetic run in fifty ended in another state."}}, "run_times": {"relaxation_and_ground_state": ["The learned potential PET-MAD, first guess at the structure, which DFT may not use (12 atoms): 7 s on 4 vCPUs (AMD EPYC).", "r²SCAN+rVV10 single point, 2 runs (12 atoms): 13 s (49 k-points, spin-polarised) and 19 s (128 k-points) on 4 vCPUs (Intel Xeon).", "r²SCAN+rVV10 relaxation (12 atoms, 49 k-points, 6 steps): 27 s on 4 vCPUs (Intel Xeon).", "r²SCAN+rVV10 single point with band energies (12 atoms, 49 k-points, bands at 50 k-points): 5 s on 16 vCPUs (Intel Xeon).", "r²SCAN+rVV10 single point with band energies (12 atoms, 49 k-points, bands at 19 k-points): 13 s on 4 vCPUs (Intel Xeon).", "Together these used 6.6 vCPU-minutes."]}}